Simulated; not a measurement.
{"formula": "Ba4Sn3MoO12", "space_group": "I4/mmm", "property": "Bader charges", "method": {"name": "r²SCAN+U (U = 2.7 eV on Mo), with Bader's analysis of the density", "program": "our DFT code", "known_error": "In our tests on over 100 crystals, our DFT code's and VASP's mean charges of an element differed by 0.01 e in the median, and by about 0.3 e at most, in perchlorates, where our DFT code's match a calculation with all the electrons."}, "notes": ["Sites are numbered by element in the order of the structure's list, and are given only where an element's atoms differ by 0.05 e or more.", "A Bader charge is not an oxidation state: in a salt it's usually smaller, and in an alloy it also counts how the atoms share the space.", "Our own script averages the atoms' charges, and gives any maximum of the density on a bond between two like atoms of a non-metal or metalloid to those atoms.", "The values leave out spin–orbit coupling.", "The remaining notes are on the crystal's structure and ground state.", "The gap in r²SCAN+U may be too narrow, but a U on Mo or W can also open a gap in a crystal that is really a metal.", "r²SCAN+U can choose the wrong magnetic order, or give one to a crystal that really has none.", "With a U, an order of the d orbitals can distort a crystal far more than it really does."], "caution": "The crystal's structure or ground state is in some doubt; see the notes after the results.", "values": {"mean_charges_e": {"Ba": 1.58, "Sn": 2.59, "Mo": 2.34, "O": -1.37}, "charges_of_unlike_sites_e": {"O1": -1.39, "O2": -1.36, "O3": -1.39, "O4": -1.34}, "mean_basin_volumes_Å3": {"Ba": 21.5, "Sn": 9.5, "Mo": 10.4, "O": 12.9}}, "structure": {"cell": {"a": 8.218, "c": 8.305}, "sites": [["Ba", "8f", 0.25, 0.25, 0.25], ["Sn", "2a", 0, 0, 0], ["Sn", "4c", 0, 0.5, 0], ["Mo", "2b", 0, 0, 0.5], ["O", "4d", 0, 0.5, 0.25], ["O", "4e", 0, 0, 0.2458], ["O", "8i", 0.2518, 0, 0], ["O", "8j", 0.2535, 0.5, 0]], "relaxed_in": "r²SCAN+U (U = 2.7 eV on Mo)", "starting_structure": "a calculated one from the Alexandria database"}, "ground_state": {"method": "r²SCAN+U", "program": "our DFT code", "energy_above_hull_meV_per_atom": 12, "magnetic_order": "antiferromagnetic", "kind_of_order_is_decided_in_this_method": false}, "notes_on_the_results": {"notes": ["The remaining notes are on the crystal's structure and ground state.", "The crystal's relaxation began in space group Im-3m with 20 atoms in the primitive cell, and didn't keep that symmetry.", "The magnetic order is undecided, since the lowest states are too close to rank with confidence. The spins lie 7.1 Å or more apart and hardly couple, so they would be paramagnetic at all but the lowest temperatures.", "The gap depends on the order: in r²SCAN+U and on the same k-points, another state, with a net moment of 2.0 μB per formula unit, has a gap that is 0.11 eV narrower."]}, "run_times": {"this_property": ["Our DFT code, r²SCAN+U single point with Bader charges (40 atoms, 96 k-points, spin-polarised): 76 s on 16 vCPUs (AMD EPYC)."]}}